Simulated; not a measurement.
{"formula": "PbWO4", "space_group": "I4_1/a", "property": "the gap and the moments in a hybrid functional", "method": {"name": "a hybrid functional, starting from the crystal as relaxed in r²SCAN", "program": "dft", "settings": {"hybrid": "PBE0"}, "run_in": "PBE0", "as_run": ["The DFT code calculated the crystal as relaxed in r²SCAN, with no atom moved, in PBE0, which has 25% exact exchange at every range, with the rest of exchange and correlation from PBE."], "in_general": "Bands and any moments are made self-consistent in the hybrid from the ground state's magnetic order, with atoms held and without spin–orbit coupling. The less a crystal screens, the more exact exchange it needs. In our tests against 125 nonmagnetic solids' measured gaps, HSE06 was mostly nearer where PBE0 gave under 5 eV, which averaged 0.5 too wide. PBE0 was nearer above. Beyond 6.5 eV both fell short. The DFT code gives the levels and the moments, and our own scripts find the band edges among them.", "caveats": ["Spin–orbit coupling, which is left out, may narrow this gap. In our tests on 186 insulators with lead, pooled over methods from PBE and r²SCAN to hybrids and G₀W₀, it took 0.3 eV off the gap in the median, and up to 1.4."]}, "notes": ["The DFT code calculated the crystal as relaxed in r²SCAN, with no atom moved, in PBE0, which has 25% exact exchange at every range, with the rest of exchange and correlation from PBE."], "structure": {"origin_choice": 2, "cell": {"a": 5.482, "c": 12.029}, "sites": [["Pb", "4a", 0, 0.25, 0.125], ["W", "4b", 0, 0.25, 0.625], ["O", "16f", 0.1412, 0.0182, 0.7073]], "relaxed_in": "r²SCAN", "starting_structure": "a measured one from the Crystallography Open Database"}, "values": {"band_gap_by_PBE0_in_eV": 5.15}, "notes_on_the_results": {"notes": ["Band gap (PBE0): 5.15 eV, indirect, from a point near k = (0.34, 0.4, 0) to a point near k = (0.48, 0.02, 0). The least direct gap is 5.27 eV, at a point near k = (0.46, 0, 0). Spin–orbit coupling, which is left out, may narrow this gap. In our tests on 186 insulators with lead, pooled over methods from PBE and r²SCAN to hybrids and G₀W₀, it took 0.3 eV off the gap in the median, and up to 1.4. r²SCAN's own gap is 3.67 eV, and its least direct gap is 3.78 eV. Here k is in the reciprocal axes of the conventional cell."]}, "run_times": {"this_calculation": ["PBE0 single point with band energies (12 atoms, 32 k-points, bands at 5 k-points): 25 s on 16 vCPUs (AMD EPYC)."]}}